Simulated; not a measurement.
{"material": "Hf0.5Zr0.5O2 with Y on 3.12% of the cation sites and F on 1.56% of the anion sites, stress-free", "wanted": "its permittivity, stiffness and piezoelectric constants", "series": ["Hf0.5Zr0.5O2 with 1 X on cation sites and 1 F on anion sites, in a cell of 32 formula units, stress-free: the element X changes", "Fluorite oxides with 1 Y on cation sites and 1 F on anion sites, in a cell of 32 formula units, stress-free: the host changes", "Hf0.5Zr0.5O2 with 1 Y on cation sites and 1 X on anion sites, in a cell of 32 formula units, stress-free: the element X changes", "Hf0.5Zr0.5O2 with n Y on cation sites and n F on anion sites, in a cell of 32 formula units, stress-free: the number n changes"], "method": "Plane-wave PAW DFT in our DFT code, at 0 K, in a neutral periodic cell of 32 formula units, Zr16Hf15YO63F, with a smooth cutoff centred at 570 eV (510 in HSE06). Structures were searched with the learned potential PET-MAD, and relaxed on the forces of r²SCAN+rVV10. The cations are in one fixed quasi-random arrangement. Vacancies and guest anions are on the lowest sites that a search of each stress-free phase found. The search for the tetragonal phase leans against forms in which Hf and Zr lose their eighth bond, so such a form can lie lower. The cell's edges are relaxed and its angles held, but for the monoclinic one. Values in r²SCAN, PBEsol, LDA and HSE06 are each relaxed again in that functional, on its own lattice. Gaps are between the last filled and the first empty level on four k-points that include Γ, after a search for lower electronic states. Optical permittivities and Born charges are by perturbation theory, on k-points that our DFT code refines. The ions' harmonic response, the stiffness and the Berry phases are by finite differences on the k-point (¼, ¼, ¼), and in HSE06 on those four points.", "definitions": "Permittivities are relative and at fixed strain, stiffnesses are at fixed field, and piezoelectric constants are the proper ones. All are those of one domain, with no part from moving walls, hopping defects or a change of phase. Axes 1, 2 and 3 are x, y and z, which lie along or near each cell's a, b and c. In the polar phase a is the long axis, and c points along the polarisation as counted from the fluorite structure. The tetragonal phase has a cell like the fluorite's, and its fourfold axis is that of its largest shift, which is usually a. d33f is along c, with the plane across it clamped. A mean is a third of the trace. The effective polar frequency is that at which one vibration with all the Born charges' strength would give the ions' part of the permittivity. The shifts are means along axis 3, for a field or a strain along it, and linearity is tested only there. Coordinations are Hoppe's effective ones.", "known_errors": ["Mean errors of r²SCAN+rVV10 against measurements at room temperature, with marks that were set beforehand: monoclinic and polar fluorites' static permittivity, 17% on 4 values (mark 25%); bulk yttria-stabilised zirconia's static permittivity, 21% on 4 values (mark 20%) and 44% on 1 change with doping, which misses; doped tetragonal and cubic films' static permittivity, 41% on 6 values (mark 25%), which misses; yttria-stabilised zirconia's optical permittivity, 9% on 1 value (mark 10%).", "For HfO2 and its alloys alone, the sizes were off by these amounts: static permittivity −31 to +145% (8 values).", "For ZrO2 and its alloys alone, the sizes were off by these amounts: static permittivity −11 to +27% (6 values); optical permittivity +9% (1 value).", "Laboratories differ by up to about half on these permittivities. Stiffnesses, piezoelectric constants, strained films and uncompensated vacancies weren't checked against measurements.", "Against denser k-meshes, in one or two doped cells, the semilocal permittivities, stiffnesses and e33 moved by 0.2% at most, and the shears' e by under 2%, but the one k-point splits tetragonal HfO2's two equal principal values by up to 6%.", "In 16 polar cells VASP, along our DFT code's patterns of shifts, differed on average by 2.9% in the ions' part of ε33, 3.7% in e33 and 0.6% in C33.", "In 3 doped hafnias, the standard deviation between two or three quasi-random arrangements was 0 to 2% in the monoclinic phase's mean static permittivity, 1 to 5% in the polar one's, 18 to 39% in the tetragonal one's and 7 to 43% in e33.", "In 5 doped zirconias, the standard deviation between two or three quasi-random arrangements was 0 to 1% in the monoclinic phase's mean static permittivity, 1 to 10% in the polar one's, 2 to 7% in the tetragonal one's and 3 to 32% in e33."], "doubts": ["Some of these results are doubtful; see the notes after them."], "phases": {"polar orthorhombic (Pca2₁)": {"mean_static_permittivity": {"r²SCAN+rVV10": 22.8, "r²SCAN": 23.5, "PBEsol": 24.1, "LDA": 22.6, "HSE06": 22.6}, "static_permittivity_11_22_33": {"r²SCAN+rVV10": [19.9, 24.4, 23.9], "r²SCAN": [20.4, 25.4, 24.7], "PBEsol": [21.1, 26.4, 24.8], "LDA": [19.9, 24.7, 23.2], "HSE06": [19.6, 24.3, 23.9]}, "mean_optical_permittivity": {"r²SCAN+rVV10": 4.84, "r²SCAN": 4.82, "PBEsol": 5.27, "LDA": 5.27, "HSE06": 4.51}, "e33_C_per_m2": {"r²SCAN+rVV10": -1.5, "r²SCAN": -1.35, "PBEsol": -1.4, "LDA": -1.58, "HSE06": -1.31}, "e31_C_per_m2": {"r²SCAN+rVV10": -1.57, "r²SCAN": -1.84, "PBEsol": -1.51, "LDA": -1.19, "HSE06": -1.88}, "e32_C_per_m2": {"r²SCAN+rVV10": -1.63, "r²SCAN": -1.64, "PBEsol": -1.56, "LDA": -1.5, "HSE06": -1.56}, "e15_C_per_m2": {"r²SCAN+rVV10": -0.24, "r²SCAN": -0.3, "PBEsol": -0.24, "LDA": -0.17, "HSE06": -0.31}, "e24_C_per_m2": {"r²SCAN+rVV10": 0.67, "r²SCAN": 0.67, "PBEsol": 0.72, "LDA": 0.73, "HSE06": 0.58}, "d33_pm_per_V": {"r²SCAN+rVV10": -2.4, "r²SCAN": -1.7, "PBEsol": -2.2, "LDA": -3.0, "HSE06": -1.6}, "d31_pm_per_V": {"r²SCAN+rVV10": -2.4, "r²SCAN": -3.6, "PBEsol": -2.4, "LDA": -1.0, "HSE06": -4.0}, "d32_pm_per_V": {"r²SCAN+rVV10": -2.4, "r²SCAN": -2.3, "PBEsol": -2.4, "LDA": -2.3, "HSE06": -2.0}, "d15_pm_per_V": {"r²SCAN+rVV10": -2.6, "r²SCAN": -3.4, "PBEsol": -2.8, "LDA": -1.7, "HSE06": -3.7}, "d24_pm_per_V": {"r²SCAN+rVV10": 7.4, "r²SCAN": 7.5, "PBEsol": 8.4, "LDA": 8.2, "HSE06": 6.2}, "d33f_pm_per_V": {"r²SCAN+rVV10": -3.9, "r²SCAN": -3.47, "PBEsol": -3.79, "LDA": -4.13, "HSE06": -3.28}, "C11_C22_C33_GPa": {"r²SCAN+rVV10": [387, 398, 386], "r²SCAN": [364, 396, 389], "PBEsol": [372, 382, 372], "LDA": [410, 401, 384], "HSE06": [361, 408, 400]}, "C23_C13_C12_GPa": {"r²SCAN+rVV10": [130, 115, 151], "r²SCAN": [129, 106, 140], "PBEsol": [128, 115, 148], "LDA": [137, 131, 168], "HSE06": [132, 103, 138]}, "C44_C55_C66_GPa": {"r²SCAN+rVV10": [91, 92, 130], "r²SCAN": [90, 86, 125], "PBEsol": [85, 86, 123], "LDA": [90, 95, 133], "HSE06": [93, 85, 125]}, "Hill_bulk_and_shear_moduli_GPa": {"r²SCAN+rVV10": [218, 113], "r²SCAN": [211, 110], "PBEsol": [212, 106], "LDA": [229, 113], "HSE06": [212, 111]}, "gap_eV": {"r²SCAN+rVV10": 4.57, "r²SCAN": 4.57, "PBEsol": 4.02, "LDA": 4.04, "HSE06": 5.73}, "lattice_constants_A": {"r²SCAN+rVV10": [5.259, 5.05, 5.076], "r²SCAN": [5.275, 5.061, 5.092], "PBEsol": [5.25, 5.044, 5.07], "LDA": [5.205, 5.007, 5.027], "HSE06": [5.265, 5.056, 5.085]}, "what_explains_them_in_r²SCAN+rVV10": {"volume_per_cation_site_A3": 33.7, "density_g_per_cm3": 8.087, "by_element": {"Y": {"coordination": 6.9, "bond_A": 2.246, "bader_charge_e": 2.26, "mean_born_charge_e": 3.98, "shift_against_O_pm_per_MV_per_cm": 0.89, "shift_against_O_pm_per_percent_of_strain": -1.76}, "Hf": {"coordination": 6.8, "bond_A": 2.134, "bader_charge_e": 2.73, "mean_born_charge_e": 5.23, "shift_against_O_pm_per_MV_per_cm": 0.75, "shift_against_O_pm_per_percent_of_strain": -1.05}, "Zr": {"coordination": 6.7, "bond_A": 2.146, "bader_charge_e": 2.69, "mean_born_charge_e": 5.31, "shift_against_O_pm_per_MV_per_cm": 0.79, "shift_against_O_pm_per_percent_of_strain": -1.09}, "O": {"coordination": 3.4, "bond_A": 2.14, "bader_charge_e": -1.36, "mean_born_charge_e": -2.63}, "F": {"coordination": 3.0, "bond_A": 2.209, "bader_charge_e": -0.82, "mean_born_charge_e": -1.56, "shift_against_O_pm_per_MV_per_cm": -0.55, "shift_against_O_pm_per_percent_of_strain": 1.68}}, "largest_shear_stress_that_the_held_shape_leaves_GPa": 0.5, "anions'_mean_polar_shift_A": 0.286, "vacancies'_and_guest_anions'_sites": [{"what": "F", "bonded_sites": ["Hf", "Y", "Zr"], "nearest_dopant_A": 2.0}], "effective_polar_frequency_per_cm": 307, "ions'_part_of_the_permittivity_33": {"linear": 19.2, "between fields of ±1 MV/cm": 19.2}, "with_the_ions_clamped": {"e33_C_per_m2": 0.62, "C33_GPa": 432}, "ions'_part_of_e33_C_per_m2": {"linear": -2.12, "between strains of ±0.5%": -2.12}}}, "tetragonal (P4₂/nmc)": {"mean_static_permittivity": {"r²SCAN+rVV10": 62.9, "r²SCAN": 87.8, "PBEsol": 66.4, "LDA": 45.9, "HSE06": 71.7}, "static_permittivity's_principal_values": {"r²SCAN+rVV10": [18.0, 82.4, 88.5], "r²SCAN": [18.0, 114.8, 130.5], "PBEsol": [19.3, 87.0, 93.1], "LDA": [19.6, 57.8, 60.3], "HSE06": [18.3, 90.9, 105.9]}, "mean_optical_permittivity": {"r²SCAN+rVV10": 4.88, "r²SCAN": 4.85, "PBEsol": 5.32, "LDA": 5.35, "HSE06": 4.55}, "Hill_bulk_and_shear_moduli_GPa": {"r²SCAN+rVV10": [194, 72]}, "gap_eV": {"r²SCAN+rVV10": 4.78, "r²SCAN": 4.81, "PBEsol": 4.2, "LDA": 4.13, "HSE06": 5.95}, "lattice_constants_A": {"r²SCAN+rVV10": [5.198, 5.074, 5.076], "r²SCAN": [5.223, 5.086, 5.088], "PBEsol": [5.181, 5.067, 5.068], "LDA": [5.113, 5.027, 5.029], "HSE06": [5.205, 5.078, 5.078]}, "share_of_Hf_and_Zr_with_eight_bonds_of_those_that_vacancies_allow": {"r²SCAN+rVV10": 1.0, "r²SCAN": 1.0, "PBEsol": 1.0, "LDA": 1.0, "HSE06": 1.0}, "what_explains_them_in_r²SCAN+rVV10": {"volume_per_cation_site_A3": 33.47, "density_g_per_cm3": 8.144, "by_element": {"Y": {"coordination": 7.5, "bond_A": 2.276, "bader_charge_e": 2.27, "mean_born_charge_e": 3.99, "shift_against_O_pm_per_MV_per_cm": 2.16}, "Hf": {"coordination": 6.5, "bond_A": 2.138, "bader_charge_e": 2.74, "mean_born_charge_e": 5.3, "shift_against_O_pm_per_MV_per_cm": 3.25}, "Zr": {"coordination": 6.7, "bond_A": 2.154, "bader_charge_e": 2.7, "mean_born_charge_e": 5.39, "shift_against_O_pm_per_MV_per_cm": 3.09}, "O": {"coordination": 3.3, "bond_A": 2.149, "bader_charge_e": -1.36, "mean_born_charge_e": -2.67}, "F": {"coordination": 3.3, "bond_A": 2.26, "bader_charge_e": -0.82, "mean_born_charge_e": -1.63, "shift_against_O_pm_per_MV_per_cm": -7.26}}, "largest_shear_stress_that_the_held_shape_leaves_GPa": 0.2, "anions'_mean_tetragonal_shift_along_a_b_c_A": [0.26, 0.01, 0.02], "vacancies'_and_guest_anions'_sites": [{"what": "F", "bonded_sites": ["Hf", "Hf", "Y", "Zr"], "nearest_dopant_A": 2.1}], "effective_polar_frequency_per_cm": 172, "ions'_part_of_the_permittivity_33": {"linear": 79.1, "between fields of ±1 MV/cm": 78.2}}}, "monoclinic (P2₁/c)": {"mean_static_permittivity": {"r²SCAN+rVV10": 18.3, "r²SCAN": 18.7, "PBEsol": 19.2, "LDA": 18.3, "HSE06": 18.0}, "static_permittivity's_principal_values": {"r²SCAN+rVV10": [15.1, 19.3, 20.7], "r²SCAN": [15.5, 19.5, 21.1], "PBEsol": [15.8, 20.0, 21.8], "LDA": [15.0, 19.0, 20.8], "HSE06": [15.2, 18.6, 20.1]}, "mean_optical_permittivity": {"r²SCAN+rVV10": 4.69, "r²SCAN": 4.65, "PBEsol": 5.07, "LDA": 5.08, "HSE06": 4.35}, "Hill_bulk_and_shear_moduli_GPa": {"r²SCAN+rVV10": [179, 96]}, "gap_eV": {"r²SCAN+rVV10": 4.33, "r²SCAN": 4.33, "PBEsol": 3.75, "LDA": 3.75, "HSE06": 5.47}, "lattice_constants_A": {"r²SCAN+rVV10": [5.287, 5.123, 5.213], "r²SCAN": [5.323, 5.147, 5.209], "PBEsol": [5.294, 5.126, 5.199], "LDA": [5.24, 5.081, 5.166], "HSE06": [5.323, 5.151, 5.192]}, "what_explains_them_in_r²SCAN+rVV10": {"angles_deg": [90.0, 90.0, 99.1], "volume_per_cation_site_A3": 34.86, "density_g_per_cm3": 7.82, "by_element": {"Y": {"coordination": 6.9, "bond_A": 2.241, "bader_charge_e": 2.25, "mean_born_charge_e": 3.95, "shift_against_O_pm_per_MV_per_cm": 0.44}, "Hf": {"coordination": 6.7, "bond_A": 2.128, "bader_charge_e": 2.72, "mean_born_charge_e": 5.17, "shift_against_O_pm_per_MV_per_cm": 0.52}, "Zr": {"coordination": 6.7, "bond_A": 2.141, "bader_charge_e": 2.68, "mean_born_charge_e": 5.24, "shift_against_O_pm_per_MV_per_cm": 0.55}, "O": {"coordination": 3.4, "bond_A": 2.137, "bader_charge_e": -1.35, "mean_born_charge_e": -2.6}, "F": {"coordination": 2.9, "bond_A": 2.193, "bader_charge_e": -0.81, "mean_born_charge_e": -1.52, "shift_against_O_pm_per_MV_per_cm": -0.03}}, "largest_shear_stress_that_the_held_shape_leaves_GPa": 0.3, "vacancies'_and_guest_anions'_sites": [{"what": "F", "bonded_sites": ["Hf", "Y", "Zr"], "nearest_dopant_A": 2.0}], "effective_polar_frequency_per_cm": 346, "ions'_part_of_the_permittivity_33": {"linear": 14.4, "between fields of ±1 MV/cm": 14.5}}}}, "changes": {"from": "Hf0.5Zr0.5O2, stress-free", "the polar phase's mean static permittivity": {"r²SCAN+rVV10": -0.1, "r²SCAN": -0.1, "PBEsol": -0.1, "LDA": -0.1, "HSE06": -0.1, "methods_agree_on_the_sign": "too close to tell"}, "the polar phase's e33, in C/m²": {"r²SCAN+rVV10": 0.02, "r²SCAN": 0.02, "PBEsol": 0.04, "LDA": 0.03, "HSE06": 0.04, "methods_agree_on_the_sign": "yes"}, "the polar phase's d33 with its plane clamped, in pm/V": {"r²SCAN+rVV10": -0.02, "r²SCAN": 0.01, "PBEsol": 0.03, "LDA": 0.03, "HSE06": 0.04, "methods_agree_on_the_sign": "too close to tell"}, "the tetragonal phase's mean static permittivity": {"r²SCAN+rVV10": 2.7, "r²SCAN": 10.5, "PBEsol": 3.0, "LDA": -0.3, "HSE06": 8.8, "methods_agree_on_the_sign": "too close to tell"}, "the monoclinic phase's mean static permittivity": {"r²SCAN+rVV10": -0.2, "r²SCAN": -0.1, "PBEsol": -0.2, "LDA": -0.2, "HSE06": -0.1, "methods_agree_on_the_sign": "too close to tell"}}, "r²SCAN+rVV10_structure_of_the_polar_phase": {"cell_A": [[10.517, 0.0, 0.0], [0.0, 10.101, 0.0], [0.0, 0.0, 10.153]], "fractional_positions": {"Y": "0.9834 0.9852 0.9957", "Hf": "0.9836 0.9907 0.5000; 0.0158 0.7594 0.2506; 0.9824 0.4926 0.5020; 0.0156 0.2585 0.7479; 0.7340 0.7584 0.4995; 0.7322 0.2580 0.5002; 0.5165 0.7575 0.7496; 0.5157 0.7597 0.2501; 0.4860 0.4931 0.9992; 0.4840 0.4917 0.4996; 0.5166 0.2582 0.7495; 0.2655 0.9901 0.2510; 0.2348 0.7579 0.0000; 0.2340 0.7591 0.4993; 0.2423 0.2642 0.9973", "Zr": "0.0152 0.7563 0.7481; 0.9860 0.4908 0.0001; 0.0134 0.2649 0.2605; 0.7651 0.9914 0.7475; 0.7659 0.9908 0.2509; 0.7336 0.7582 0.0013; 0.7649 0.4901 0.7511; 0.7653 0.4933 0.2495; 0.7338 0.2576 0.0008; 0.4835 0.9913 0.9999; 0.4838 0.9902 0.5010; 0.5153 0.2584 0.2505; 0.2643 0.9891 0.7517; 0.2660 0.4922 0.7482; 0.2663 0.4940 0.2498; 0.2352 0.2573 0.4997", "O": "0.8630 0.8502 0.8697; 0.8834 0.8546 0.6220; 0.8680 0.8554 0.3764; 0.8768 0.8456 0.1293; 0.9351 0.5859 0.8174; 0.8171 0.5903 0.5688; 0.9350 0.5894 0.3200; 0.8150 0.5854 0.0655; 0.8673 0.3525 0.8748; 0.8827 0.3541 0.6241; 0.8657 0.3561 0.3773; 0.8872 0.3551 0.1266; 0.9296 0.0913 0.8054; 0.8139 0.0874 0.5614; 0.9366 0.0894 0.3173; 0.8123 0.0933 0.0748; 0.6146 0.8931 0.8745; 0.6328 0.8913 0.6241; 0.6159 0.8927 0.3754; 0.6309 0.8952 0.1254; 0.6818 0.6582 0.8190; 0.5674 0.6584 0.5693; 0.6846 0.6618 0.3190; 0.5660 0.6592 0.0721; 0.6148 0.3939 0.8745; 0.6329 0.3930 0.6246; 0.6163 0.3949 0.3759; 0.6340 0.3944 0.1247; 0.6807 0.1594 0.8193; 0.5661 0.1591 0.5710; 0.6828 0.1609 0.3210; 0.5623 0.1610 0.0690; 0.3678 0.8527 0.8750; 0.3828 0.8530 0.6249; 0.3660 0.8544 0.3745; 0.3835 0.8559 0.1253; 0.4348 0.5893 0.8195; 0.3172 0.5898 0.5676; 0.4354 0.5906 0.3197; 0.3175 0.5893 0.0678; 0.3679 0.3550 0.8733; 0.3851 0.3546 0.6234; 0.3661 0.3569 0.3734; 0.3860 0.3572 0.1220; 0.4308 0.0911 0.8193; 0.3152 0.0885 0.5694; 0.4326 0.0890 0.3195; 0.3094 0.0907 0.0700; 0.1225 0.8846 0.8696; 0.1327 0.8941 0.6220; 0.1166 0.8953 0.3752; 0.1378 0.8891 0.1285; 0.1832 0.6543 0.8223; 0.0687 0.6584 0.5686; 0.1843 0.6613 0.3202; 0.0669 0.6588 0.0714; 0.1177 0.3899 0.8765; 0.1327 0.3933 0.6254; 0.1158 0.3974 0.3780; 0.1368 0.3894 0.1261; 0.1786 0.1555 0.8273; 0.0658 0.1606 0.5674; 0.1829 0.1609 0.3164", "F": "0.0662 0.1692 0.0718"}}, "notes_on_the_results": {"doubts": ["The methods disagree widely on the tetragonal phase's mean static permittivity: from 45.9 to 87.8."]}, "run_times": ["one phase's search with PET-MAD, and its r²SCAN+rVV10 relaxations in our DFT code, 6 runs (96 atoms): 339 to 1,790 s each on 8 vCPUs (AMD EPYC, Intel Xeon).", "r²SCAN+rVV10 relaxations and responses to fields and strains, for 3 phases, in our DFT code (96 atoms): 5,945 s on 16 vCPUs (Intel Xeon).", "the phases relaxed again in r²SCAN, in our DFT code, with steps from PET-MAD (96 atoms): 207 s on 8 vCPUs (AMD EPYC).", "r²SCAN relaxations and responses to fields and strains, for 3 phases, in our DFT code (96 atoms): 2,259 s on 16 vCPUs (Intel Xeon).", "the phases relaxed again in PBEsol, in our DFT code, with steps from PET-MAD (96 atoms): 239 s on 8 vCPUs (Intel Xeon).", "PBEsol relaxations and responses to fields and strains, for 3 phases, in our DFT code (96 atoms): 1,483 s on 16 vCPUs (AMD EPYC).", "the phases relaxed again in LDA, in our DFT code, with steps from PET-MAD (96 atoms): 718 s on 8 vCPUs (Intel Xeon).", "LDA relaxations and responses to fields and strains, for 3 phases, in our DFT code (96 atoms): 1,159 s on 16 vCPUs (AMD EPYC).", "HSE06 relaxations and responses to fields and strains, for 3 phases, in our DFT code (96 atoms): 460 s on one H100."]}